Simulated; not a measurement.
{"formula": "Ca2La2Rh", "space_group": "P4/mmm", "property": "relaxed structure and formation energy", "method": {"name": "r²SCAN", "program": "dft", "known_error": "On alloys and other crystals with few anions or none in our tests, it missed measured formation enthalpies by 0.05 eV per atom and volumes by 1.5% on average. Its competing phases and elements may have used any of our builds. Put on one zero, their energies agreed within 0.13 meV per atom in nine of ten, but about one magnetic run in fifty ended in another state."}, "notes": ["A learned potential took the relaxation's first steps, and DFT finished it. No distortion of lower symmetry was looked for, except any that an order of spins or orbitals brings, so the crystal may be unstable against one.", "The hull is built from a list of measured and predicted phases of these elements, in the same method. Most of those were relaxed by a learned potential and then loosely by DFT, which in a few left the potential's cell as it was.", "In our tests the cohesive energies of 22 transition metals missed by 0.4 eV per atom on average, and a compound carries its elements' errors in proportion.", "The states at the Fermi level are averaged over about 0.1 eV.", "A label such as Ca1 counts that element's sites, in the structure's order.", "The formation energy is relative to fcc Ca, double hcp La and fcc Rh.", "Our list of phases has no other structure of this formula, so none was compared."], "values": {"formation_energy_eV_per_atom": -0.329, "energy_above_hull_meV_per_atom": 40, "cohesive_energy_eV_per_atom": 3.82, "band_gap_eV": 0.0, "states_at_fermi_level_per_eV_per_atom": 0.86, "unenhanced_sommerfeld_coefficient_mJ_per_K2_per_mol_of_atoms": 2.02, "density_g_per_cm3": 4.16, "volume_Å3_per_atom": 36.8, "magnetic_order": "none", "dimensions_of_bonding": 3, "is_polar": false, "nearest_neighbours_Å": {"La–Rh": 2.78, "Ca–Rh": 2.97, "Ca–Ca": 3.94}, "neighbours": {"Ca1": "2 Rh at 2.97 Å (180° apart) and 4 Ca at 3.94 Å", "Ca2": "4 Ca at 3.94 Å and 8 La at 4.07 Å [cuboctahedron]", "La": "2 Rh at 2.78 Å (180° apart), 4 La at 3.94 Å and 8 Ca at 4.07 Å", "Rh": "4 La at 2.78 Å and 2 Ca at 2.97 Å"}, "lowest_mixture_of_other_formulas": [{"formula": "Ca", "share_of_atoms": 0.4}, {"formula": "La7Rh3", "space_group": "P6_3mc", "share_of_atoms": 0.333, "formation_energy_eV_per_atom": -0.572, "structure_is_from": "the Materials Project"}, {"formula": "La5Rh3", "space_group": "P-1", "share_of_atoms": 0.267, "formation_energy_eV_per_atom": -0.67, "structure_is_from": "Alexandria"}], "energy_above_that_mixture_meV_per_atom": 40}, "structure": {"cell": {"a": 5.569, "c": 5.934}, "sites": [["Ca", "1a", 0, 0, 0], ["Ca", "1c", 0.5, 0.5, 0], ["La", "2e", 0, 0.5, 0.5], ["Rh", "1b", 0, 0, 0.5]], "relaxed_in": "r²SCAN", "before_relaxation": {"source": "a calculated one from the Alexandria database", "space_group": "P4/mmm", "cell": {"a": 5.593, "c": 5.864}, "sites": [["Ca", "1a", 0, 0, 0], ["Ca", "1c", 0.5, 0.5, 0], ["La", "2e", 0, 0.5, 0.5], ["Rh", "1b", 0, 0, 0.5]]}}, "notes_on_the_results": {"notes": ["No lower state came from starting with parallel spins."]}, "run_times": {"relaxation_and_ground_state": ["The learned potential PET-MAD, first guess at the structure, which DFT may not use (5 atoms): 11 s on 4 vCPUs (AMD EPYC).", "r²SCAN single point, 4 runs (5 atoms): from 7 s (192 k-points, light settings) to 15 s (192 k-points, spin-polarised, light settings) on 4 vCPUs (AMD EPYC), summing to 45 s.", "r²SCAN relaxation (5 atoms, 200 k-points, 5 steps): 13 s on 4 vCPUs (AMD EPYC).", "r²SCAN relaxation (5 atoms, 490 k-points, 4 steps): 9 s on 16 vCPUs (AMD EPYC).", "r²SCAN single point with band energies (5 atoms, 250 k-points, bands at 138 k-points): 21 s on 4 vCPUs (AMD EPYC).", "Together these used 8.4 vCPU-minutes."]}}